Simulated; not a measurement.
{"formula": "CaSiN2", "space_group": "Pbca", "property": "relaxed structure and ground state", "method": {"name": "AM05", "program": "VASP 6.6.1", "in_general": "The crystal is relaxed with density functional theory in VASP, a plane-wave PAW code, using AM05, a GGA functional, with spin. DFT starts from a learned potential's guess (PET-MAD or PET-OMat) where that lies near the starting structure, and from the starting structure too where the guess goes far. A few collinear magnetic orders are tried wherever a moment survives, and the relaxation keeps the starting symmetry unless such an order lowers it. All this is at 0 K, for perfectly ordered crystals, without zero-point energy, spin–orbit coupling, a Hubbard U or long-range dispersion forces. VASP gives the energies, forces and stresses, and our own optimiser moves the atoms and the cell, with the stress corrected for the finite cutoff.", "caveats": ["H₂ and N₂ may have been run in smaller boxes in this functional, which moves their energies by about 4 and 3 meV per atom."]}, "structure": {"cell": {"a": 5.115, "b": 10.177, "c": 14.784}, "sites": [["Ca", "8c", 0.1505, 0.2252, 0.1876], ["Ca", "8c", 0.2407, 0.5086, 0.565], ["Si", "8c", 0.1829, 0.2298, 0.4372], ["Si", "8c", 0.2266, 0.5163, 0.8119], ["N", "8c", 0.0971, 0.5243, 0.2148], ["N", "8c", 0.1513, 0.7228, 0.0362], ["N", "8c", 0.1937, 0.5722, 0.4098], ["N", "8c", 0.2237, 0.1811, 0.8372]], "relaxed_in": "AM05", "starting_structure": "a measured one from the Crystallography Open Database", "before_relaxation": {"space_group": "Pbca", "cell": {"a": 5.123, "b": 10.207, "c": 14.823}, "sites": [["Ca", "8c", 0.1538, 0.2259, 0.1876], ["Ca", "8c", 0.2414, 0.5097, 0.565], ["Si", "8c", 0.1828, 0.23, 0.4372], ["Si", "8c", 0.2265, 0.5166, 0.8121], ["N", "8c", 0.0949, 0.5226, 0.2155], ["N", "8c", 0.1495, 0.7239, 0.0354], ["N", "8c", 0.1972, 0.5732, 0.409], ["N", "8c", 0.2238, 0.1798, 0.8382]]}}, "values": {"volume_Å3_per_atom": 12.02, "density_g_per_cm3": 3.32, "formation_energy_eV_per_atom": -1.264, "band_gap_eV": 3.55, "least_direct_gap_eV": 3.55, "magnetic_order": "none"}, "measured": ["Measured at 150 K: a = 5.123 Å, b = 10.207 Å and c = 14.823 Å (Gál et al., Inorganic Chemistry, 2004; COD 4311197). The relaxed volume is 0.7% smaller. In the measured cell, the relaxed fractional coordinates put every atom within 0.03 Å of its measured place."], "notes_on_the_results": {"notes": ["Relaxed CaSiN₂: space group Pbca, 64 atoms in the primitive cell, 12.02 Å³ per atom, 3.32 g/cm³", "Neighbours: Ca1 has 8 N (4 at 2.41 to 2.46 and 4 at 2.76 to 3.11 Å), 2 Si at 3.02 and 3.09 Å and 1 Ca at 3.03 Å [2 more N at 3.69 to 3.72 Å]. Ca2 has 6 N (4 at 2.39 to 2.46 and 2 at 2.80 to 3.03 Å), 1 Si at 2.96 Å and 1 Ca at 3.03 Å [2 more N at 3.29 to 3.38 Å]. Si1 and Si2 have 4 N at 1.74 to 1.77 Å [SiN₄ tetrahedron, angles 104 to 120°]. N1 and N3 have 2 Si at 1.74 to 1.77 Å (125 to 128° apart) and 4 Ca (2 at 2.39 to 2.45 and 2 at 2.76 to 3.08 Å). N2 and N4 have 2 Si at 1.74 to 1.76 Å (130 to 134° apart) and 3 Ca (2 at 2.41 to 2.46 and 1 at 2.80 to 3.11 Å). The shortest Si–Si distance is 3.12 Å.", "Formation energy: −1.264 eV per atom, from fcc Ca (space group Fm-3m), Si (space group Fd-3m) and N₂ molecules.", "Magnetism: no moments survive from a start with parallel spins.", "Band gap (AM05): 3.55 eV, direct, at Γ."]}, "run_times": {"this_calculation": ["The learned potential PET-MAD, first guess at the structure, which DFT may not use (64 atoms): 13 s on 4 vCPUs (Intel Xeon).", "VASP, AM05 single point, 2 runs (64 atoms): 3.9 min (6 k-points, spin-polarised, light settings) and 9.4 min (30 k-points) on 32 vCPUs.", "The learned potential PET-OMat, finite-difference Hessian to precondition DFT's relaxation (64 atoms): 15 s on 4 vCPUs (AMD EPYC).", "VASP, AM05 relaxation (64 atoms, 6 k-points, 3 steps): 7.2 min on 32 vCPUs (AMD EPYC).", "VASP, AM05 single point with band energies (64 atoms, 16 k-points, bands at 40 k-points): 44 min on 32 vCPUs (AMD EPYC).", "Together these used 35 vCPU-hours."]}}